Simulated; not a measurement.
{"formula": "Ba3Pt7Cu2", "space_group": "R-3m", "property": "Bader charges", "method": {"name": "r²SCAN, with Bader's analysis of the density", "program": "our DFT code", "known_error": "In our tests on over 100 crystals, our DFT code's and VASP's mean charges of an element differed by 0.01 e in the median, and by about 0.3 e at most, in perchlorates, where our DFT code's match a calculation with all the electrons."}, "notes": ["Sites are numbered by element in the order of the structure's list, and are given only where an element's atoms differ by 0.05 e or more.", "A Bader charge is not an oxidation state: in a salt it's usually smaller, and in an alloy it also counts how the atoms share the space.", "Our own script averages the atoms' charges, and gives any maximum of the density on a bond between two like atoms of a non-metal or metalloid to those atoms.", "Electrons between the atoms, as in an electride, count as an atom's unless the density has a maximum there.", "The values leave out spin–orbit coupling."], "values": {"mean_charges_e": {"Ba": 1.28, "Pt": -0.61, "Cu": 0.23}, "charges_of_unlike_sites_e": {"Ba1": 1.33, "Ba2": 1.26}, "mean_basin_volumes_Å3": {"Ba": 21.9, "Pt": 20.8, "Cu": 12.3}}, "structure": {"cell": {"a": 5.578, "c": 26.3}, "sites": [["Ba", "3a", 0, 0, 0], ["Ba", "6c", 0, 0, 0.1405], ["Pt", "3b", 0, 0, 0.5], ["Pt", "18h", 0.1668, 0.8332, 0.4112], ["Cu", "6c", 0, 0, 0.3328]], "relaxed_in": "r²SCAN", "starting_structure": "a calculated one from the Alexandria database"}, "ground_state": {"method": "r²SCAN", "program": "our DFT code", "energy_above_hull_meV_per_atom": 9, "magnetic_order": "none"}, "run_times": {"this_property": ["Our DFT code, r²SCAN single point with Bader charges (12 atoms, 392 k-points): 36 s on 4 vCPUs (AMD EPYC)."]}}